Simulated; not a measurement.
{"formula": "PtTi3N2", "space_group": "P6_3/mmc", "property": "relaxed structure and formation energy", "method": {"name": "r²SCAN", "program": "dft", "known_error": "On compounds other than oxides and halides in our tests, it missed measured formation enthalpies by 0.06 eV per atom and volumes by 1.6% on average. Its competing phases and elements may have used any of our builds. Put on one zero, their energies agreed within 0.13 meV per atom in nine of ten, but about one magnetic run in fifty ended in another state."}, "notes": ["A learned potential took the relaxation's first steps, and DFT finished it. No distortion of lower symmetry was looked for, except any that an order of spins or orbitals brings, so the crystal may be unstable against one.", "The values with spin–orbit coupling rest on a further run, with no atom moved. All the others leave it out.", "The hull is built from a list of measured and predicted phases of these elements, in the same method. Most of those were relaxed by a learned potential and then loosely by DFT, which in a few left the potential's cell as it was.", "In our tests the cohesive energies of 22 transition metals missed by 0.4 eV per atom on average, and a compound carries its elements' errors in proportion.", "The states at the Fermi level are averaged over about 0.1 eV.", "A label such as Ti1 counts that element's sites, in the structure's order.", "The formation energy is relative to fcc Pt, ω-Ti (lower in r²SCAN than its usual form) and N₂ molecules.", "Our list of phases has no other structure of this formula, so none was compared."], "values": {"formation_energy_eV_per_atom": -1.58, "energy_above_hull_meV_per_atom": 52, "cohesive_energy_eV_per_atom": 6.47, "band_gap_eV": 0.0, "states_at_fermi_level_per_eV_per_atom": 0.43, "unenhanced_sommerfeld_coefficient_mJ_per_K2_per_mol_of_atoms": 1.02, "density_g_per_cm3": 8.72, "volume_Å3_per_atom": 11.64, "magnetic_order": "none", "formation_energy_with_spin_orbit_eV_per_atom": -1.578, "band_gap_with_spin_orbit_eV": 0.0, "states_at_fermi_level_with_spin_orbit_per_eV_per_atom": 0.45, "dimensions_of_bonding": 3, "is_polar": false, "nearest_neighbours_Å": {"Ti–N": 2.06, "Pt–Ti": 2.75}, "neighbours": {"Pt": "6 Ti at 2.75 Å and 6 Pt at 2.99 Å [anticuboctahedron]", "Ti1": "6 N at 2.13 Å and 12 Ti (6 at 2.93 and 6 at 2.99 Å) [TiN₆ octahedron]", "Ti2": "3 N at 2.06 Å, 3 Pt at 2.75 Å and 9 Ti (3 at 2.93 and 6 at 2.99 Å)", "N": "6 Ti (3 at 2.06 and 3 at 2.13 Å) [NTi₆ octahedron]"}, "lowest_mixture_of_other_formulas": [{"formula": "Ti6N5", "space_group": "C2/m", "share_of_atoms": 0.733, "formation_energy_eV_per_atom": -1.854, "structure_is_from": "Alexandria"}, {"formula": "Ti3Pt5", "space_group": "Ibam", "share_of_atoms": 0.267, "formation_energy_eV_per_atom": -1.021, "structure_is_from": "the Materials Project"}], "energy_above_that_mixture_meV_per_atom": 52}, "structure": {"cell": {"a": 2.992, "c": 18.012}, "sites": [["Pt", "2b", 0, 0, 0.25], ["Ti", "2a", 0, 0, 0], ["Ti", "4f", "1/3", "2/3", 0.1314], ["N", "4f", "1/3", "2/3", 0.5696]], "relaxed_in": "r²SCAN", "before_relaxation": {"source": "a calculated one, made by putting other elements into a structure from the Materials Project or the Crystallography Open Database and relaxing it with the learned potential PET-OMat", "space_group": "P6_3/mmc", "cell": {"a": 2.987, "c": 18.29}, "sites": [["Pt", "2b", 0, 0, 0.25], ["Ti", "2a", 0, 0, 0], ["Ti", "4f", "1/3", "2/3", 0.1312], ["N", "4f", "1/3", "2/3", 0.5689]]}}, "notes_on_the_results": {"notes": ["Through its 6 N, Ti1 shares edges with 12 Ti, and corners with 6 Ti (Ti–N–Ti 177°). Through its 3 N, Ti2 shares edges with 3 Ti, and corners with 9 Ti (Ti–N–Ti 93 to 177°). That count leaves out Pt.", "No lower state came from starting with parallel or opposed spins."]}, "run_times": {"relaxation_and_ground_state": ["r²SCAN single point, 10 runs: from 8 s (12 atoms, 288 k-points, light settings) to 52 s (24 atoms, 144 k-points, spin-polarised, light settings) on 4 vCPUs, summing to 3.5 min.", "r²SCAN single point (12 atoms, 288 k-points, spin-polarised, light settings): 7 s on 16 vCPUs (AMD EPYC).", "r²SCAN relaxation, 2 runs (12 atoms): 16 s (294 k-points, 6 steps) and 24 s (867 k-points, 4 steps) on 4 vCPUs (Intel Xeon 6975P-C).", "r²SCAN single point with band energies (12 atoms, 507 k-points, bands at 162 k-points): 48 s on 4 vCPUs (Intel Xeon Platinum 8175M).", "r²SCAN single point with density of states (12 atoms, 200 k-points, 1,600-point k-mesh for the density of states): 27 s on 4 vCPUs (Intel Xeon Platinum 8259CL).", "r²SCAN+SOC single point with density of states (12 atoms, 200 k-points, 1,600-point k-mesh for the density of states): 13 s on 16 vCPUs (AMD EPYC).", "Together these used 27 vCPU-minutes."]}}